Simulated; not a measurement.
{"step": "Mo(NH3)Cl2* → Mo(NH2)Cl2* + H*", "face": "β-Mo₂N(001)", "about": "Part of a network of reactions for the thermal atomic layer deposition of Mo2N on itself. The slab was cut from the crystal at rev-vdW-DF2's lattice (a = 4.244, c = 7.987 Å), and is 10.3 Å thick, with its lowest 67% of atoms held and Mo and N outermost. In rev-vdW-DF2 it had the lowest surface energy of 12 endings with the film's own formula, of 8 low-index faces that aren't polar, each in its smallest cell. In rev-vdW-DF2's tests of this slab with Cl, CO and an adatom, a finer k-mesh than the energies' moved an energy of adsorption by up to 0.03 eV (1.3%), a wider cell (where the site was the same) by 0.01 eV (0.4%), and more held layers by 0.01 eV (0.6%), where the percentages are of those energies' mean size. In rev-vdW-DF2 3.5% of the bulk crystal's phonon modes are imaginary, down to 125i cm⁻¹, so it may distort, though this slab didn't. By that functional's static energies this ending would take up more N wherever the film is stable, so a lone fragment here binds to a face that would probably be partly covered. Vibrations are taken on a rigid slab, so by the reduced mass the stretch of a bond to one of its N, other than H's, can be a quarter or more too low. The film is taken to be this form of the crystal, though it may grow in another, or be amorphous.", "method": "Plane-wave PAW DFT in our DFT code. rev-vdW-DF2 made the structures and vibrations, from starts that learned potentials proposed, and r²SCAN+rVV10, optB88-vdW and RPBE are single points on those structures. optB88-vdW is close kin to rev-vdW-DF2, so their agreement shows little, and RPBE has no dispersion, so it binds large fragments too weakly. A star marks what is adsorbed. Each fragment is alone in its cell on a clean face, where a film that grows is crowded and rough. Energies are electronic, with no zero-point energy unless they say so. The slab is Mo72N36, with its lowest 72 atoms held, in a cell of 1.08 nm² by 27.5 Å, with a dipole correction. Its k-mesh is 2×2 shifted for structures and 3×3 shifted for energies, which are extrapolated from a Gaussian smearing of 0.2 eV. Each energy had a search for lower electronic states. rev-vdW-DF2's also tested for a magnet, and the other methods have spin only where it found one. Wavenumbers are with the slab held still, so by the reduced mass the stretch of a bond to one of its atoms is too low, by up to about half where that atom is much the lighter. Reactants and products are each at their lowest found, and apart, from runs that aren't among those timed here. Atoms count as bonded within 1.22 times the sum of their covalent radii plus 0.1 Å, and hollows of different stacking aren't told apart.", "search": "The learned potential PET-MAD began 18 scans and 40 guesses with the bonds half made, and refined the lowest, which it also tried at 24 other places. Another learned potential climbed from 32 copies of the lowest tops. DFT tried 3 of the lowest paths, and a lower one may exist. Moves between sites and conformers are taken to be faster than the step. One calculator jumped between all these structures, which is the likely cause of any warning on its trajectory's energy.", "known_errors": ["Against 15 barriers of small molecules on Ru, Rh, Ir and NiAl, derived from measurements (three are those of functionals that match molecular beams, one of them RPBE), the mean absolute error was 0.41 eV (46% of the mean size) in rev-vdW-DF2, 0.50 (55%) in r²SCAN+rVV10, 0.35 (39%) in optB88-vdW and 0.16 (18%) in RPBE. On average rev-vdW-DF2 put the 7 from the gas 0.56 eV (77%) too low, the 5 splittings on the surface 0.29 eV (31%) too low and the 3 recombinations 0.28 eV (22%) too high. In rev-vdW-DF2, 29 differences between them of over 0.2 eV (0.87 on average) were 58% off, and 86% had the right sign. So rev-vdW-DF2 missed our pass mark (0.2 eV and 25%, with differences under 50% off and 85% right in sign). RPBE met it. Trends between faces are barely tested. No measured case had a halogen, a precursor or a large ligand, or was on Mo or a silicide.", "In all 26 whole reactions that were checked against tabulated enthalpies (of metal halides, carbonyls and RuO₄), all four methods put the way from the gaseous precursor to the film too far uphill, by a mean 1.6 to 1.9 eV a molecule (47% to 57% of the mean size). Their spread doesn't show this error, and how it's shared among the steps is unknown.", "A random 162 steps were searched again on PET-MAD alone, about three times as hard and from another seed. In rev-vdW-DF2 its top was over 0.1 eV lower (about 14% of a typical barrier) in 24, and that much higher in 11. Only 10 of the lower ones were converged saddles that lead to the products, and those were at most 0.5 eV lower.", "As a test of the program alone, VASP made r²SCAN+rVV10 single points on the same structures for 1099 steps of smaller fragments without spin. Its barriers differed from our DFT code's by a mean 0.004 eV (0.6% of their mean size), and by at most 0.03."], "outcome": "The top is a saddle that was converged on DFT's forces, with a negative curvature along its mode. DFT relaxations from its two sides gave the structures before and after it. Those could stop at 0.05 eV/Å, so either may be a shelf and no true minimum.", "top_above_the_reactants_eV": {"r²SCAN+rVV10": 1.38, "optB88-vdW": 1.32, "RPBE": 1.54}, "reaction_energy_eV": {"rev-vdW-DF2": -0.42, "r²SCAN+rVV10": -0.38, "optB88-vdW": -0.37, "RPBE": -0.12, "range": "0.30 eV, 93% of their mean size (0.05 eV without RPBE)", "signs": "agree"}, "rates": {"about": "By transition-state theory, at kT/h over the highest in free energy of the top and the two sides, with no tunnelling, diffusion or count of equivalent paths. Where two fragments meet, a constant is per site, and is to be multiplied by both coverages. The adsorbate's atoms vibrate harmonically on a rigid slab, with imaginary modes and those under 50 cm⁻¹ raised to that, which understates the entropy of what is loosely bound.", "°C": [200, 300, 400], "forward": {"rev-vdW-DF2_zero_point_change_to_the_top_eV": -0.19, "rev-vdW-DF2_prefactor_over_the_top_at_300_°C_per_s": "2.2e+12", "log10_rate_constant_per_s": {"rev-vdW-DF2": [0.7, 2.7, 4.2], "r²SCAN+rVV10": [-0.4, 1.9, 3.4], "optB88-vdW": [0.2, 2.4, 3.9], "RPBE": [-2.1, 0.4, 2.2], "range": [2.8, 2.3, 2.0], "range_without_RPBE": [1.1, 0.8, 0.8]}}, "backward": {"rev-vdW-DF2_zero_point_change_to_the_top_eV": 0.01, "rev-vdW-DF2_prefactor_over_the_top_at_300_°C_per_s": "1.7e+13", "log10_rate_constant_per_s": {"rev-vdW-DF2": [-5.0, -1.8, 0.5], "r²SCAN+rVV10": [-5.7, -2.4, -0.1], "optB88-vdW": [-5.0, -1.8, 0.4], "RPBE": [-4.7, -1.5, 0.7], "range": [1.0, 0.9, 0.8], "range_without_RPBE": [0.7, 0.6, 0.6]}}}, "in_rev-vdW-DF2": {"apart": {"Mo(NH3)Cl2*": "Mo to 4 Mo; Cl to 1 Mo (×2)", "Mo(NH2)Cl2*": "Mo to 4 Mo; Cl to 1 Mo (×2); N to 1 Mo", "H*": "H to 4 Mo"}, "along_the_path": {"before": {"eV_against_the_top_on_the_structures_mesh": -0.24, "parting_N4–H5_Å": 1.06, "bonded": "Mo to 4 Mo; Cl to 1 Mo (×2); N to 1 Mo"}, "top": {"eV_against_the_top_on_the_structures_mesh": 0.0, "parting_N4–H5_Å": 1.34, "bonded": "Mo to 4 Mo; Cl to 1 Mo (×2); N to 1 Mo; H to 1 Mo"}, "after": {"eV_against_the_top_on_the_structures_mesh": -1.61, "parting_N4–H5_Å": 2.98, "bonded": "Mo to 4 Mo; Cl to 1 Mo (×2); N to 1 Mo; H to 5 Mo"}}, "at_the_top": {"bonds_to_the_slab_Å": {"Mo1–Mo(s)": [2.32, 2.81, 2.83, 3.01], "Cl2–Mo(s)": [2.51], "Cl3–Mo(s)": [2.47], "N4–Mo(s)": [2.31], "H5–Mo(s)": [1.87]}, "own_bonds_Å": {"Mo1–Cl2": 2.4, "Mo1–Cl3": 2.77, "Mo1–N4": 2.18, "N4–H5": 1.34, "N4–H6": 1.03, "N4–H7": 1.03}, "bader_charge_e": -0.78, "bader_charges_e": {"Mo1": 0.69, "Cl2": -0.59, "Cl3": -0.62, "N4": -1.1, "H5": 0.06, "H6": 0.4, "H7": 0.38}, "work_function_eV": {"clean": 4.15, "with_it": 4.0}, "d_band_centre_of_the_bonded_atoms_when_clean_eV": -0.3, "largest_move_of_a_slab_atom_Å": 0.31, "wavenumbers_cm-1": "1152i 83 89 114 119 132 159 188 192 229 295 327 355 459 622 923 1123 1456 1536 3296 3386", "structure_Å": "Mo1 0.00 0.00 1.57; Cl2 1.56 -1.69 2.24; Cl3 -1.98 -1.82 2.24; N4 -1.60 1.40 2.06; H5 -2.48 2.06 1.30; H6 -2.26 0.92 2.68; H7 -1.24 2.24 2.53; Mo(s) 1.16 1.15 -0.08; Mo(s) -1.72 -1.69 -0.21; Mo(s) 1.22 -1.77 -0.25; Mo(s) -1.75 1.29 -0.24"}}, "run_times": ["a search for a fragment's poses with the learned potential PET-MAD (115 atoms): 616 s on 16 vCPUs (Intel Xeon).", "a search for a step's saddles with the learned potential PET-MAD (115 atoms): 1,783 s on 16 vCPUs (Intel Xeon).", "rev-vdW-DF2 search for a saddle and its ends in our DFT code, with the learned potential PET-MAD choosing the steps, 2 runs (115 atoms): 567 to 4,188 s each on 16 vCPUs (AMD EPYC, Intel Xeon).", "rev-vdW-DF2 relaxation of a slab in our DFT code (108 atoms): 56 s on 16 vCPUs (AMD EPYC).", "rev-vdW-DF2 single point on a slab in our DFT code, with a search for lower electronic states, 3 runs (108 to 115 atoms): 31 to 1,487 s each on 16 vCPUs (AMD EPYC, Intel Xeon).", "r²SCAN+rVV10 single point on a slab in our DFT code, with a search for lower electronic states, 2 runs (108 to 115 atoms): 227 to 726 s each on 16 vCPUs (AMD EPYC, Intel Xeon).", "optB88-vdW single point on a slab in our DFT code, with a search for lower electronic states, 2 runs (108 to 115 atoms): 95 to 133 s each on 16 vCPUs (Intel Xeon).", "RPBE single point on a slab in our DFT code, with a search for lower electronic states, 2 runs (108 to 115 atoms): 75 to 122 s each on 16 vCPUs (AMD EPYC, Intel Xeon).", "searches for saddles and their ends with a learned potential, and not DFT (115 atoms): 29 s on one shared H100.", "rev-vdW-DF2 force constants of an adsorbate by finite differences in our DFT code, 2 runs (115 atoms): 571 to 684 s each on 16 vCPUs (AMD EPYC, Intel Xeon)."]}